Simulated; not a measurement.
{"material": "amorphous Al₅₀Si₅₀ oxynitride with 19% N", "nominal_atomic_percent": {"Al": 19.24, "N": 11.69, "O": 49.82, "Si": 19.24}, "how_its_cells_were_made": "The learned potential PET-MAD-S 1.6 cooled 6 melts of about 103 atoms (starting temperature 3900 to 4300 K) at 85 to 94 K/ps, with its pressure corrected to DFT's, to 45% of their starting temperature, and then to 300 K in a few ps. VASP, in r²SCAN+rVV10 without spin, then relaxed each glass's atoms and volume at 0 K. Springs kept the hot anions from pairing. So fast a quench leaves more disorder than a real glass has, and the composition may really crystallise or unmix.", "cell": "Number 5 of 6. One cell's values scatter about the glass's.", "atoms_in_the_cell": {"Al": 20, "N": 12, "O": 52, "Si": 20}, "structure": {"method": "A learned potential's quench, last relaxed in r²SCAN+rVV10 by our DFT code.", "cubic_cell_side_angstrom": 10.809, "positions_angstrom": {"Al": [[2.95, 9.53, 6.88], [7.23, 7.34, 7.48], [9.51, 10.16, 0.74], [7.73, 1.08, 8.87], [5.87, 9.69, 7.66], [5.13, 1.07, 2.49], [9.94, 5.09, 6.7], [4.57, 3.73, 4.29], [3.28, 3.32, 1.54], [5.31, 3.2, 7.46], [0.43, 7.89, 9.99], [10.15, 6.83, 1.67], [4.98, 5.97, 6.24], [3.16, 9.73, 10.04], [9.47, 1.99, 6.24], [0.58, 2.09, 1.23], [6.65, 2.06, 4.62], [0.44, 4.73, 0.14], [3.7, 6.85, 3.57], [4.97, 10.01, 4.58]], "N": [[6.43, 0.29, 4.07], [1.17, 1.9, 2.96], [7.56, 2.65, 1.12], [5.73, 2.86, 3.11], [4.78, 4.24, 0.9], [10.8, 6.47, 5.97], [8.53, 10.8, 2.18], [6.16, 0.05, 8.97], [4.85, 8.23, 4.12], [10.53, 3.43, 6.75], [8.49, 7.23, 1.01], [6.02, 0.48, 1.01]], "O": [[0.55, 6.56, 0.3], [4.51, 5.45, 4.63], [1.69, 3.56, 0.76], [3.83, 2.55, 8.1], [7.4, 9.12, 6.88], [3.62, 6.47, 1.84], [6.7, 6.47, 3.2], [8.57, 0.57, 7.34], [8.48, 0.58, 10.5], [7.58, 8.68, 3.9], [1.18, 2.12, 8.73], [3.05, 3.73, 3.34], [10.04, 2.82, 0.44], [3.47, 1.58, 1.8], [3.3, 8.82, 8.52], [5.95, 6.7, 0.62], [3.69, 6.77, 7.11], [5.66, 7.93, 8.25], [6.87, 2.77, 8.36], [8.17, 2.48, 5.24], [4.59, 9.3, 10.78], [10.64, 8.86, 1.68], [8.36, 5.03, 7.51], [0.66, 4.49, 4.16], [8.92, 10.44, 4.97], [1.88, 10.8, 4.58], [1.62, 8.72, 6.25], [0.33, 0.31, 0.75], [6.56, 6.9, 5.83], [9.7, 8.89, 10.18], [4.63, 9.91, 6.38], [1.67, 9.04, 10.69], [2.31, 10.1, 2.19], [2.1, 6.75, 4.17], [2.96, 0.56, 9.68], [2.05, 2.49, 5.39], [7.41, 4.83, 1.67], [0.69, 7.48, 8.38], [9.91, 8.92, 6.94], [5.31, 2.8, 5.67], [4.01, 0.43, 3.75], [10.79, 0.86, 6.17], [9.88, 4.95, 1.33], [0.22, 4.52, 9.22], [10.39, 6.72, 3.34], [8.18, 4.5, 10.11], [7.16, 9.11, 10.68], [5.54, 4.9, 7.45], [2.42, 0.49, 7.11], [8.14, 7.24, 8.93], [3.91, 6.46, 9.9], [9.22, 2.61, 8.73]], "Si": [[7.9, 10.28, 3.69], [0.64, 6.16, 4.38], [8.09, 3.88, 8.64], [1.58, 3.2, 3.98], [1.49, 0.99, 5.76], [6.23, 3.62, 1.65], [7.63, 0.98, 1.1], [7.17, 6.46, 1.65], [8.75, 3.85, 0.75], [2.67, 1.53, 8.46], [0.01, 3.17, 8.37], [6.42, 7.63, 4.27], [1.1, 9.74, 1.27], [4.12, 7.33, 8.54], [8.26, 8.01, 10.33], [2.46, 0.65, 3.11], [0.39, 7.88, 6.85], [8.81, 9.97, 6.5], [4.51, 5.96, 0.6], [5.92, 10.18, 10.54]]}}, "density": {"method": "The volume that VASP's r²SCAN+rVV10 gave after the learned potential's quench.", "known_error": "It was 4% from the measured density (root mean square) in 45 oxide glasses and dense films.", "g_per_cm3": 2.76}, "thermal_conductivity": {"method": "Calculated by the harmonic theory of Allen and Feldman, in r²SCAN+rVV10 without spin, by our plane-wave PAW DFT code. That relaxed the cell's atoms again at its volume, to 0.003 eV/Å, and found its force constants by perturbation theory, at 500 eV and Γ. They were interpolated to 4×4×4 wavevectors, with the long-ranged forces of the Born charges. A mode's diffusivity sums its couplings to the others by the heat flux, and we gave that sum's delta function a Gaussian's standard deviation of 1.5 meV, which is four spacings of the lower half of the modes. The modes have Bose–Einstein statistics, and the structure is frozen at every temperature. Anharmonicity, the long free paths of sound waves, any electrons' heat and a film's interfaces are left out.", "known_error": "It usually reads low, and it failed its check on films. For about 55 bulk oxide glasses at room temperature, it gave a median 0.8 of the measured value, and 0.65 to 1.1 for eight in ten. About a quarter of those were measured as diffusivities, which we multiplied by our own heat capacities. For 19 oxide and nitride films the median was 0.8 too, but that range was 0.5 to 1.6, and it predicted the changes between one laboratory's films no better than assuming none. In–Zn and In–Ga–Zn oxides read 0.45 to 0.75, and no oxide of Hf or Zr could be checked. Other temperatures are nearly unchecked, and the cold values can be much lower still, as Si₃N₄'s was at 100 K.", "at_300_k_w_per_m_k": 1.11, "along_x_y_and_z_at_300_k_w_per_m_k": [1.13, 1.07, 1.12], "by_temperature_w_per_m_k": {"100 K": 0.459, "150 K": 0.698, "200 K": 0.876, "250 K": 1.01, "300 K": 1.11, "400 K": 1.24, "500 K": 1.32, "600 K": 1.37}}, "dielectric_response": {"method": "Perturbation theory in r²SCAN+rVV10 by our DFT code, on a shifted 2×2×2 mesh, with the ions' part from the harmonic modes at Γ. One soft mode can dominate that part in a cell.", "known_error": "These weren't themselves checked against measurements. In 356 oxide cells both constants were a median 2% above those of a method in VASP, whose static constant erred by about 25% against measured oxides. That one was 1.6 to 1.8 times too high for five of nine films with much La or Zr, and only 0.4 to 0.6 of the four highest measured constants, those of Nb₂O₅, SrTa₂O₆, LaLuO₃ and a bismuth borate.", "electronic_dielectric_constant": 2.77, "static_dielectric_constant": 6.83, "mean_born_charges_e": {"Al": 2.72, "N": -2.07, "O": -1.79, "Si": 3.18}}, "run_times": ["r²SCAN+rVV10 relaxation, perturbation theory with a field and Allen–Feldman sums in our DFT code (104 atoms): 346 s on 16 vCPUs (AMD EPYC)."]}